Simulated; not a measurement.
{"formula": "NiSi3P4", "space_group": "I-42m", "property": "phonon spectrum", "method": {"name": "harmonic phonons by finite displacements in r²SCAN", "program": "The DFT code for the forces and phonopy 4.13 for the interpolation, with our own scripts for the force constants and sums", "known_error": "In our tests of r²SCAN on insulators without moments, the highest optical frequency at Γ, without any longitudinal shift, was typically 1.3% from the measured one (91 crystals) and the entropy at 298 K 1.2% (62), with nine in ten within about 6 and 4%, but one soft polar mode was 30% too low."}, "notes": ["The force constants are from frozen waves at 4 distinct wavevectors, on a superlattice that is at least 10 Å across.", "The LO–TO splitting is from Born charges and ε∞ found by perturbation theory with r²SCAN.", "The optical frequencies at Γ are without the shift of the longitudinal modes.", "The sums over the modes are given whether or not the crystal survives to each temperature, and leave out anharmonicity and thermal expansion.", "An instability between the calculated wavevectors could be missed, as could a weak one to a uniform strain.", "The Debye temperature is that of a Debye spectrum with the same mean frequency, and can lie far from the usual one, which rests on the sound waves.", "The dispersion's lines are in the reciprocal axes of the conventional cell, and run from Γ up to the wave that doubles the primitive cell. A point with * is interpolated, which is least sure for the lowest branches, and can make a real mode imaginary. At ζ = 0 the longitudinal modes have their shift for that direction.", "Wavevectors q are in the reciprocal axes of the conventional cell."], "caution": "The crystal's structure or ground state is in some doubt; see the notes after the results.", "values": {"has_imaginary_modes": false, "highest_frequency_cm-1": 521, "optical_frequencies_at_gamma_cm-1": [149, 149, 192, 208, 213, 213, 311, 311, 322, 345, 374, 402, 432, 432, 453, 453, 464, 479, 501, 501, 507], "highest_longitudinal_frequency_at_gamma_cm-1": 519, "frequencies_at_zone_boundary_cm-1": {"q = (1/2, 1/2, 0)": [104, 110, 122, 125, 128, 140, 192, 196, 268, 286, 306, 339, 364, 393, 404, 437, 456, 458, 469, 476, 481, 483, 496, 497], "q = (0, 0, 1)": [118, 118, 131, 131, 154, 168, 168, 173, 223, 250, 318, 318, 384, 390, 415, 440, 445, 445, 460, 460, 482, 502, 502, 521], "q = (1/2, 0, 1/2)": [127, 136, 151, 152, 170, 185, 210, 216, 230, 256, 300, 311, 360, 362, 385, 443, 445, 450, 460, 468, 473, 479, 501, 506]}, "dispersion_cm-1": {"(ζ, 0, 0)": {"ζ = 0": [0, 0, 0, 149, 154, 192, 208, 213, 213, 311, 318, 322, 345, 374, 402, 432, 432, 453, 455, 464, 479, 501, 507, 512], "ζ = 1/4*": [74, 82, 113, 160, 164, 184, 186, 214, 226, 298, 309, 319, 353, 377, 381, 435, 438, 451, 463, 468, 471, 491, 503, 509], "ζ = 1/2*": [129, 134, 137, 152, 185, 186, 208, 209, 226, 271, 290, 312, 356, 366, 384, 444, 450, 453, 455, 470, 470, 476, 500, 507], "ζ = 3/4*": [127, 132, 144, 156, 158, 172, 181, 186, 234, 252, 305, 317, 370, 378, 399, 440, 446, 459, 461, 466, 474, 494, 500, 510], "ζ = 1": [118, 118, 131, 131, 154, 168, 168, 173, 223, 250, 318, 318, 384, 390, 415, 440, 445, 445, 460, 460, 482, 502, 502, 521]}, "(ζ, ζ, 0)": {"ζ = 0": [0, 0, 0, 149, 154, 192, 208, 213, 213, 311, 318, 322, 345, 374, 402, 432, 432, 453, 455, 464, 479, 501, 507, 512], "ζ = 1/8*": [41, 54, 91, 149, 165, 187, 191, 213, 223, 303, 310, 326, 350, 377, 389, 434, 434, 453, 459, 467, 474, 500, 500, 511], "ζ = 1/4*": [77, 107, 142, 149, 164, 165, 194, 202, 221, 299, 303, 331, 366, 367, 386, 441, 446, 454, 455, 471, 471, 493, 498, 504], "ζ = 3/8*": [106, 123, 129, 131, 151, 153, 166, 209, 245, 298, 304, 336, 361, 385, 398, 441, 452, 457, 466, 471, 476, 490, 497, 497], "ζ = 1/2": [104, 110, 122, 125, 128, 140, 192, 196, 268, 286, 306, 339, 364, 393, 404, 437, 456, 458, 469, 476, 481, 483, 496, 497]}, "(0, 0, ζ)": {"ζ = 0": [0, 0, 0, 149, 149, 197, 208, 213, 213, 311, 311, 327, 345, 374, 402, 432, 432, 453, 453, 464, 482, 501, 501, 519], "ζ = 1/4*": [37, 37, 60, 148, 148, 193, 203, 207, 207, 312, 312, 321, 352, 381, 398, 434, 434, 454, 454, 462, 483, 501, 501, 519], "ζ = 1/2*": [71, 71, 116, 145, 145, 185, 190, 192, 192, 305, 315, 315, 367, 390, 396, 439, 439, 455, 457, 457, 483, 501, 501, 520], "ζ = 3/4*": [101, 101, 139, 139, 150, 176, 176, 178, 194, 277, 317, 317, 383, 385, 409, 443, 443, 445, 460, 460, 482, 501, 501, 520], "ζ = 1": [118, 118, 131, 131, 154, 168, 168, 173, 223, 250, 318, 318, 384, 390, 415, 440, 445, 445, 460, 460, 482, 502, 502, 521]}}, "density_of_states": {"bin_width_cm-1": 40, "percent_of_modes": [0, 1, 5, 13, 11, 6, 3, 9, 3, 11, 2, 24, 12, 0]}, "mean_frequency_cm-1": 322, "mean_frequency_by_element_cm-1": {"Ni": 211, "Si": 344, "P": 334}, "debye_temperature_of_the_mean_frequency_K": 618, "widest_gap_cm-1": 17, "branch_groups": [{"branches": 15, "range_cm-1": [0, 415], "kinetic_energy_percent": {"P": 52, "Si": 29, "Ni": 19}}, {"branches": 9, "range_cm-1": [432, 521], "kinetic_energy_percent": {"Si": 52, "P": 47}}], "zero_point_energy_meV_per_atom": 59.9, "vibrational_free_energy_meV_per_atom": {"50 K": 60, "100 K": 59, "200 K": 50, "298 K": 34, "600 K": -54, "1000 K": -227}, "vibrational_entropy_J_per_K_mol_atoms": {"50 K": 0.8, "100 K": 4.1, "200 K": 12.4, "298 K": 19.6, "600 K": 35.1, "1000 K": 47.4}, "isochoric_heat_capacity_J_per_K_mol_atoms": {"50 K": 2.4, "100 K": 7.8, "200 K": 16.1, "298 K": 20.1, "600 K": 23.5, "1000 K": 24.4}, "isochoric_specific_heat_at_298_K_J_per_g_K": 0.601, "mean_on_site_force_constant_N_per_m": {"Ni": 189, "Si": 229, "P": 235}, "rms_displacement_along_one_axis_at_298_K_Å": {"Ni": 0.075, "Si": 0.075, "P": 0.073}, "rms_displacement_along_one_axis_at_0_K_Å": {"Ni": 0.041, "Si": 0.048, "P": 0.046}, "rms_displacement_by_axis_at_298_K_Å": {"Ni": {"c": 0.074, "perpendicular to c": 0.075}, "Si": {"c": 0.074, "perpendicular to c": 0.075}, "P": {"c": 0.072, "perpendicular to c": 0.073}}}, "structure": {"cell": {"a": 5.17, "c": 10.368}, "sites": [["Ni", "2a", 0, 0, 0], ["Si", "2b", 0, 0, 0.5], ["Si", "4d", 0, 0.5, 0.25], ["P", "8i", 0.2412, 0.2412, 0.1186]], "relaxed_in": "r²SCAN", "starting_structure": "a measured one from the Crystallography Open Database"}, "ground_state": {"method": "r²SCAN", "program": "dft", "energy_above_hull_meV_per_atom": 0, "magnetic_order": "none"}, "notes_on_the_results": {"notes": ["The zone's boundary is listed only where a wave doubles the cell. The softest mode there has 49% of its kinetic energy on Ni, 38% on P and 12% on Si, and moves the atoms mostly perpendicular to c. Ni moves furthest.", "The remaining notes are on the crystal's structure and ground state.", "In r²SCAN, a gap as narrow as this crystal's is often half the real one, or less."]}, "run_times": {"this_property": ["r²SCAN single point (8 atoms, 8×8×8 k-mesh): 15 s on 4 vCPUs (AMD EPYC).", "r²SCAN single point, 34 runs: from 11 s (8 atoms, 8×8×8 k-mesh) to 39 s (16 atoms, 256 k-points) on 16 vCPUs (AMD EPYC), summing to 13 min.", "r²SCAN DFPT permittivity and Born charges with their ground state (8 atoms, 245 k-points, 1,176-point k-mesh for the density and further k-points of its own for the field's response): 40 s on 16 vCPUs (AMD EPYC).", "phonopy, phonon spectrum and thermal properties from given force constants (8 atoms): 2 s on 4 vCPUs (AMD EPYC).", "phonopy, phonon density of states from given force constants (8 atoms): 2 s on 4 vCPUs (AMD EPYC).", "phonopy, phonon dispersion from given force constants (8 atoms): 2 s on 4 vCPUs (AMD EPYC).", "Together these used 3.6 vCPU-hours."]}}